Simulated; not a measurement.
{"formula": "PaHSBr", "space_group": "R3m", "property": "magnetic ground state among collinear orders", "method": {"name": "r²SCAN+rVV10", "program": "dft", "known_error": "On compounds of Ce, Yb and the actinides in our tests, it told rightly whether a magnet has a net moment or is an antiferromagnet in 29 of 41, and gave moments to 30 of 43 that have no magnetic order. Its competing phases and elements may have used any of our builds. Put on one zero, their energies agreed within 0.13 meV per atom in nine of ten, but about one magnetic run in fifty ended in another state."}, "notes": ["The moments are spins alone, and a site's is that within a sphere whose radius is about 0.4 of its atom's shortest bond.", "The values with spin–orbit coupling rest on a further run, with no atom moved and the spins started along c. All the others leave it out.", "The polarisation is averaged over about 0.1 eV.", "Few compounds of Pa have been made, so a missing competing phase is likelier than usual.", "A partly filled 5f shell has several states in r²SCAN, and a calculation can end in one that is up to 0.1 eV per atom above the lowest, with another gap and another ranking of the magnetic orders.", "The moments on protactinium are the spins alone, without the orbital moment, which opposes the spin and is usually as large or larger. The real moments on protactinium, and their order, may be quite different, or they may vanish.", "r²SCAN+rVV10 can give a metal moments that are too large, or that the real one lacks, and can choose the wrong order."], "caution": "Some of these results are doubtful; see the notes after them.", "structure": {"cell": {"a": 3.88, "c": 19.971}, "sites": [["Pa", "3a", 0, 0, 0], ["H", "3a", 0, 0, 0.3413], ["S", "3a", 0, 0, 0.5889], ["Br", "3a", 0, 0, 0.7683]], "relaxed_in": "r²SCAN+rVV10", "starting_structure": "a calculated one from the Alexandria database"}, "values": {"magnetic_order": "ferromagnetic", "kind_of_order_is_decided_in_this_method": false, "net_moment_μB_per_formula_unit": 1.0, "magnetisation_T": 0.13, "site_moments_μB": {"Pa": 0.72}, "spin_polarisation_at_fermi_level_percent": 100, "whole_band_gap_of_the_insulating_spin_eV": 3.15, "with_spin_orbit": {"sizes_of_spin_moments_μB": {"Pa": 0.67}, "net_spin_moment_μB_per_formula_unit": 0.94}, "without_it_on_the_same_k_points": {"sizes_of_spin_moments_μB": {"Pa": 0.72}, "net_spin_moment_μB_per_formula_unit": 1.0}, "list_of_orders": [{"order": "parallel spins", "energy_meV_per_magnetic_atom": 0}, {"order": "spins opposed in none of the Pa–Pa pairs at 3.88 Å, none at 6.72 Å and all at 7.02 Å", "energy_meV_per_magnetic_atom": 0.8}, {"order": "spins opposed in 1/3 of the Pa–Pa pairs at 3.88 Å, 2/3 at 6.72 Å and 1/6 at 7.02 Å", "energy_meV_per_magnetic_atom": 13.5}, {"order": "spins opposed in 2/3 of the Pa–Pa pairs at 3.88 Å, 1/3 at 6.72 Å and 2/3 at 7.02 Å", "energy_meV_per_magnetic_atom": 18.8}]}, "ground_state": {"method": "r²SCAN+rVV10", "program": "dft", "energy_above_hull_meV_per_atom": 25}, "notes_on_the_results": {"notes": ["By their coarse meshes of k-points, the list's energies can be several meV off.", "The magnetic order is undecided, since the lowest states are too close to rank with confidence. One of them has opposed spins and no net moment, and the values are for another.", "This is the lowest state found from 12 collinear starts. The list's distances and energies, per Pa, are from rougher runs with fewer k-points, on the structure relaxed from parallel spins. With the two compared states relaxed and with the full k-points, the best other state lies 0.8 meV per Pa higher. The list leaves out further states, from +18.8 up.", "It is a half-metal, with its gap in the minority spin. r²SCAN puts the filled 5f levels of protactinium too high and the empty ones too low, which can close a gap, and then makes its magnetic order and spin polarisation unreliable."]}}